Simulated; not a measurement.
{"formula": "K2HgTiO4", "space_group": "C2", "property": "spin–orbit splittings at the band edges", "method": {"name": "r²SCAN with spin–orbit coupling", "program": "dft", "known_error": "In our tests on 11 semiconductors with no atom heavier than tellurium, r²SCAN's split-off energies were typically 5% under the measured ones (in Carrier and Wei, arXiv:cond-mat/0403409), while its gaps are usually too narrow, and its spin splittings have had only one test against measurement (Sakano et al., arXiv:1205.3005)."}, "notes": ["The bands, and so the gap, were made self-consistent with spin–orbit coupling, with no atom moved.", "Coordinates of k are in the reciprocal axes of the conventional cell.", "The remaining notes are on the crystal's structure and ground state.", "The gap in r²SCAN is typically 20 to 30% too narrow, by our tests."], "values": {"r²SCAN_gap_without_the_coupling_eV": 2.87, "r²SCAN_gap_with_the_coupling_eV": 2.84, "valence_top_at": "near k = (0.93, 0.03, −0.26)", "conduction_bottom_at": "Γ", "valence_spin_splitting_meV": 13, "conduction_spin_splitting_meV": 0, "conduction_spin_splitting_coefficient_α_eV_Å": 0.05}, "structure": {"cell": {"a": 8.646, "b": 7.246, "c": 6.002, "beta": 133.13}, "sites": [["K", "2a", 0, 0, 0], ["K", "2b", 0, 0.2111, 0.5], ["Hg", "2a", 0, 0.5183, 0], ["Ti", "2b", 0, 0.7019, 0.5], ["O", "4c", 0.1473, 0.5468, 0.4459], ["O", "4c", 0.1885, 0.8338, 0.8387]], "relaxed_in": "r²SCAN", "starting_structure": "a calculated one from the Alexandria database"}, "ground_state": {"method": "r²SCAN", "program": "dft", "energy_above_hull_meV_per_atom": 54, "magnetic_order": "none"}, "notes_on_the_results": {"notes": ["Without the coupling, neither edge is a threefold level that lies clear of the other bands, so no split-off energy is given.", "Spins at the valence edge: the band's two branches lie 13 meV apart. The edge is a valley away from the k-points at which time reversal makes them meet, so it has no linear coefficient. Of such points the band comes nearest to the edge at the zone-boundary point k = (1, 0, −0.5), 28 meV lower, near which its branches part by 2αk, with α of 0.20 eV Å along [0 1 0], 0.09 along [1 0 0], and next to nothing at right angles to both.", "Spins at the conduction edge: the band's two branches lie within 1 meV of each other. Near Γ they part by 2αk, with a linear coefficient α of 0.05 eV Å roughly along [0 0 1] and next to nothing across it. The spins keep mostly to one axis, roughly along [1 0 1]. Their component along it makes up 91% of their squared length, with each direction of k weighted by its splitting squared. Rashba's pattern makes up 68% of the spins' squared length, with the same weights."]}, "run_times": {"this_property": ["r²SCAN+SOC single point with band energies (8 atoms, 4×4×4 k-mesh, with a search for the band edges over many further k-points): 33 s on 16 vCPUs (Intel Xeon)."]}}